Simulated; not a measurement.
{"formula": "(B2H4Br2)(H2)", "space_group": "P-1", "property": "relaxed structure and formation energy", "method": {"name": "r²SCAN+rVV10", "program": "dft", "known_error": "On molecular and organic crystals with hydrogen in our tests, none with a Hubbard U, it put 14 formation energies 0.1 eV per atom below their measured enthalpies, and made volumes 5% too small, on average. Its competing phases and elements may have used any of our builds. Put on one zero, their energies agreed within 0.13 meV per atom in nine of ten, but about one magnetic run in fifty ended in another state."}, "notes": ["A learned potential took the relaxation's first steps, and DFT finished it. No distortion of lower symmetry was looked for, except any that an order of spins or orbitals brings, so the crystal may be unstable against one.", "The hull is built from a list of measured and predicted phases of these elements, in the same method. Most of those were relaxed by a learned potential and then loosely by DFT, which in a few left the potential's cell as it was.", "The formation energy leaves out zero-point energy, which matters with so much hydrogen.", "The cohesive energy is relative to free atoms, and not to free molecules.", "A label such as H1 counts that element's sites, in the structure's order.", "Our list of phases has no other structure of this formula, so none was compared.", "In a crystal of molecules, the gap in r²SCAN+rVV10 was typically 35 to 45% narrower than by G₀W₀ in our tests."], "structure": {"cell": {"a": 4.337, "b": 4.865, "c": 7.564, "alpha": 75.08, "beta": 77.21, "gamma": 88.5}, "sites": [["B", "2i", 0.1434, 0.3704, 0.0042], ["H", "2i", 0.1379, 0.6263, 0.0359], ["H", "2i", 0.3417, 0.3677, 0.8693], ["H", "2i", 0.4745, 0.4337, 0.4904], ["Br", "2i", 0.141, 0.0858, 0.2378]], "relaxed_in": "r²SCAN+rVV10", "before_relaxation": {"source": "a calculated one from the Open Quantum Materials Database", "space_group": "P-1", "cell": {"a": 4.642, "b": 4.967, "c": 7.198, "alpha": 77, "beta": 84.85, "gamma": 86.78}, "sites": [["B", "2i", 0.1408, 0.3747, 0.0078], ["H", "2i", 0.1237, 0.6237, 0.0484], ["H", "2i", 0.313, 0.3745, 0.8746], ["H", "2i", 0.4657, 0.4463, 0.4812], ["Br", "2i", 0.1774, 0.0953, 0.2426]]}}, "values": {"formation_energy_eV_per_atom": -0.181, "energy_above_hull_meV_per_atom": 0, "cohesive_energy_eV_per_atom": 3.14, "band_gap_eV": 4.32, "gap_is_direct": false, "least_direct_gap_eV": 4.36, "density_g_per_cm3": 2.07, "volume_Å3_per_atom": 15.03, "magnetic_order": "none", "dimensions_of_bonding": 0, "is_polar": false, "nearest_neighbours_Å": {"H–H": 0.75, "B–H": 1.18, "B–Br": 1.94}, "neighbours": {"B": "3 H (1 at 1.18, 1 at 1.32 and 1 at 1.33 Å), 1 B at 1.75 Å and 1 Br at 1.94 Å (B–B–Br 120°)", "H1": "2 B at 1.32 and 1.33 Å (83° apart)", "H2": "1 B at 1.18 Å", "H3": "1 H at 0.75 Å", "Br": "1 B at 1.94 Å"}, "lowest_mixture_of_other_formulas": [{"formula": "H2", "space_group": "I4/mmm", "share_of_atoms": 0.448, "formation_energy_eV_per_atom": -0.004, "structure_is_from": "the Materials Project"}, {"formula": "B14H16", "space_group": "C2/c", "share_of_atoms": 0.286, "formation_energy_eV_per_atom": -0.097, "structure_is_by_analogy": true}, {"formula": "BBr3", "space_group": "P6_3/m", "share_of_atoms": 0.267, "formation_energy_eV_per_atom": -0.555, "structure_is_from": "the Materials Project"}], "energy_above_that_mixture_meV_per_atom": -3}, "notes_on_the_results": {"notes": ["Through its 3 H and 1 Br, B shares an edge with 1 B.", "The strongest bonds, judged by their lengths, form separate B₂H₄Br₂ and H₂ groups, and the shortest contact between those is H–H at 2.52 Å. That joins two of one kind of part, and not parts of different kinds. Between atoms other than H it is B–B at 3.35 Å.", "The formation energy is relative to α-rhombohedral B, H₂ molecules and solid Br₂.", "No moments survive from a start with parallel spins.", "The band gap is indirect, from a point near k = (0.12, 0.35, −0.3) to the zone-boundary point k = (0, 0.5, 0). The least direct gap lies at a point near k = (0.05, 0.4, −0.26). Here k is in the reciprocal axes of the conventional cell."]}, "run_times": {"relaxation_and_ground_state": ["The learned potential PET-MAD, first guess at the structure, which DFT may not use (10 atoms): 16 s on 4 vCPUs (AMD EPYC).", "r²SCAN+rVV10 single point (10 atoms, 72 k-points, spin-polarised): 8 s on 16 vCPUs (Intel Xeon).", "r²SCAN+rVV10 relaxation, 3 runs (10 atoms): from 6 s (72 k-points, 2 steps) to 16 s (72 k-points, 13 steps) on 16 vCPUs (Intel Xeon), summing to 31 s.", "r²SCAN+rVV10 single point with band energies (10 atoms, 72 k-points, bands at 251 k-points): 6 s on 16 vCPUs (Intel Xeon).", "r²SCAN+rVV10 single point with band energies, 2 runs (10 atoms, 72 k-points): 9 s (bands at 52 k-points) and 9 s (bands at 30 k-points) on 4 vCPUs (Intel Xeon).", "Together these used 14 vCPU-minutes."]}}